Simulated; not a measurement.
{"formula": "AgSbOSe", "space_group": "P2_1", "property": "Mössbauer parameters", "of": {"nucleus": "121Sb"}, "method": {"name": "r²SCAN", "program": "dft", "known_error": "In our tests its isomer shifts missed 16 measured ones by 0.5 mm/s on average, and its quadrupole couplings missed 83 measured ones of various elements, three of them Sb's, by 10% in the median."}, "notes": ["The parameters are for atoms at rest. Velocities are for the γ ray of 37.13 keV. The coupling is eQVzz, for the ground level's tabulated quadrupole moment Q of −543 mb (Stone, IAEA, INDC(NDS)-0833, 2021). A site's number counts its element's sites in the structure's order.", "The isomer shift is against InSb, from the density at the nucleus by a straight line that is fitted to the measured shifts of 16 sites. In our tests that line put InSb itself at +0.47 mm/s, and not at zero. How well it ranks similar crystals hasn't been tested.", "Spin–orbit coupling is left out, which can move the gradients at and beside Sb. In our tests it moved some heavy elements' by next to nothing, and Bi's in Bi₂Se₃ by over half.", "The remaining notes are on the crystal's structure and ground state.", "r²SCAN puts Cu's and Ag's filled d levels too high, so such a compound's gap is typically 0.6 to 1.1 eV too narrow, and can close."], "caution": "The crystal's structure or ground state is in some doubt; see the notes after the results.", "structure": {"cell": {"a": 6.194, "b": 5.343, "c": 11.009, "beta": 95.83}, "sites": [["Ag", "2a", 0.0505, 0.2804, 0.1073], ["Ag", "2a", 0.3668, 0, -0.0137], ["Sb", "2a", -0.0593, 0.7778, 0.5818], ["Sb", "2a", 0.353, 0.3042, 0.7046], ["O", "2a", 0.1677, 1.0404, 0.5572], ["O", "2a", 0.1932, 0.5172, 0.5683], ["Se", "2a", 0.0259, 0.2732, 0.8365], ["Se", "2a", 0.4938, 0.2355, 0.1841]], "relaxed_in": "r²SCAN", "starting_structure": "a calculated one from the Open Quantum Materials Database"}, "values": {"sites": {"Sb1": {"isomer_shift_mm_per_s": -3.72, "quadrupole_coupling_mm_per_s": 13.12, "Vzz_1e21_V_per_m2": -29.9, "asymmetry": 0.61, "Vzz_axis": "at 60° to its shortest bond (to O)"}, "Sb2": {"isomer_shift_mm_per_s": -5.35, "quadrupole_coupling_mm_per_s": 12.16, "Vzz_1e21_V_per_m2": -27.7, "asymmetry": 0.3, "Vzz_axis": "at 67° to its shortest bond (to O)"}}, "mean_isomer_shift_mm_per_s": -4.53}, "ground_state": {"method": "r²SCAN", "program": "dft", "energy_above_hull_meV_per_atom": 89, "magnetic_order": "none"}, "notes_on_the_results": {"notes": ["By Löwdin's projections, Sb1's valence shell holds 1.71 s and 1.92 p electrons, of which the p orbital along the axis of Vzz holds 0.87 electrons, and the two across it 0.52 each on average; Sb2's valence shell holds 1.82 s and 2.23 p electrons, of which the p orbital along the axis of Vzz holds 0.93 electrons, and the two across it 0.65 each on average. These counts move charge from anions to cations, so they compare only between sites with like neighbours, and to about 0.03 electron. In our tests such counts followed large changes of a gradient, but not always those of about 10%. In a few test crystals an s electron was worth about −19 mm/s of shift, and a p electron +1.", "The remaining notes are on the crystal's structure and ground state.", "The crystal's relaxation moved far from the starting structure.", "Started from a learned potential's guess instead, DFT relaxes the crystal into another form, with space group P2_1 and 22.83 Å³ per atom, which is 11 meV per atom lower, and which the energy above the hull doesn't count."]}, "run_times": {"this_property": ["r²SCAN single point with electric field gradients (16 atoms, 108 k-points): 10 s on 16 vCPUs (AMD EPYC).", "r²SCAN single point (16 atoms, 108 k-points): 35 s on 16 vCPUs (Intel Xeon).", "Together these used 12 vCPU-minutes."]}}